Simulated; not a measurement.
{"formula": "Ac3FeGa2O9", "space_group": "P-3m1", "property": "band gap", "method": {"name": "HSE06, without phonons or spin–orbit coupling, but for the values that name the coupling", "program": "dft", "known_error": "In our tests on 44 magnetic insulators of 3d metals, HSE06 missed the measured gap, mostly an edge of absorption, by 0.7 eV on average, and was usually too wide."}, "notes": ["Whether the gap is direct is judged in the zone of the magnetic cell, which is twice as large as the crystal's primitive cell and folds its bands.", "Excitations within a partly filled d shell can absorb light far below this gap.", "That is with the moments along c, and is only an estimate, since a magnet's band edges may be other states in the two methods.", "The remaining notes are on the crystal's structure and ground state.", "r²SCAN+U can choose the wrong magnetic order, or give one to a crystal that really has none."], "caution": "The crystal's structure or ground state is in some doubt; see the notes after the results.", "values": {"band_gap_eV": 3.46, "gap_type": "indirect", "least_direct_gap_eV": 3.51, "band_gap_with_spin_orbit_eV": 3.46, "sizes_of_the_largest_moments_within_atomic_spheres_μB": {"Fe": 4.01}}, "structure": {"cell": {"a": 5.598, "c": 6.855}, "sites": [["Fe", "1a", 0, 0, 0], ["Ga", "2d", "1/3", "2/3", 0.3344], ["Ac", "1b", 0, 0, 0.5], ["Ac", "2d", "1/3", "2/3", 0.8326], ["O", "3f", 0.5, 0, 0.5], ["O", "6i", 0.1681, 0.8319, 0.1687]], "relaxed_in": "r²SCAN+U (U = 2.5 eV on Fe)", "starting_structure": "a calculated one from the Alexandria database"}, "ground_state": {"method": "r²SCAN+U", "program": "dft", "energy_above_hull_meV_per_atom": 10, "band_gap_eV": 2.44, "band_gap_with_spin_orbit_eV": 2.43, "magnetic_order": "antiferromagnetic"}, "notes_on_the_results": {"notes": ["Spin–orbit coupling doesn't change the gap in r²SCAN+U on this structure, and so is taken not to change HSE06's.", "The remaining notes are on the crystal's structure and ground state.", "A non-collinear magnetic order, of which none was calculated, is likely to be lower."]}, "run_times": {"this_property": ["HSE06 single point with band energies (30 atoms, 12 k-points, bands at 3 k-points, spin-polarised): 72 s on 32 vCPUs (Intel Xeon)."]}}